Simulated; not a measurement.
{"formula": "Sc5SnGe2", "space_group": "I4/mcm", "property": "Mössbauer parameters", "of": {"nucleus": "119Sn"}, "method": {"name": "r²SCAN", "program": "dft", "known_error": "In our tests its isomer shifts missed 27 measured ones by 0.12 mm/s on average, and its splittings were typically a quarter off, and too large for tin(II)."}, "notes": ["The parameters are for atoms at rest. Velocities are for the γ ray of 23.87 keV. The splitting has the sign of eQVzz, for the excited level's tabulated quadrupole moment Q of −132 mb (Stone, IAEA, INDC(NDS)-0833, 2021).", "The hyperfine field rests on the calculated magnetic order, leaves out its orbital and dipolar parts, and isn't given as a value. At Sb in Pd₂MnSb it was 15% too large (Phys. Rev. C 13, OSTI 7362589).", "The isomer shift is against CaSnO₃ or SnO₂, from the density at the nucleus by a straight line that is fitted to the measured shifts of 27 sites. How well it ranks similar crystals hasn't been tested.", "Spin–orbit coupling is left out, which can move the gradients at and beside Sn. In our tests it moved some heavy elements' by next to nothing, and Bi's in Bi₂Se₃ by over half.", "The gradients are those of the magnetic state, whose order, uneven filling of the orbitals or slight distortion can give a site a gradient or an asymmetry that the structure's symmetry forbids."], "caution": "The crystal's structure or ground state is in some doubt; see the notes after the results.", "values": {"sites": {"Sn": {"isomer_shift_mm_per_s": 1.69, "quadrupole_splitting_mm_per_s": -0.02, "Vzz_1e21_V_per_m2": 0.21, "asymmetry": 0, "Vzz_axis": "along c (towards a neighbouring Sc)", "contact_hyperfine_field_T": null}}}, "structure": {"cell": {"a": 7.35, "c": 12.674}, "sites": [["Sc", "4c", 0, 0, 0], ["Sc", "16l", 0.1557, 0.6557, 0.1425], ["Sn", "4a", 0, 0, 0.25], ["Ge", "8h", 0.3531, 0.8531, 0]], "relaxed_in": "r²SCAN", "starting_structure": "a calculated one from the Alexandria database"}, "ground_state": {"method": "r²SCAN", "program": "dft", "energy_above_hull_meV_per_atom": 46, "magnetic_order": "ferromagnetic"}, "notes_on_the_results": {"notes": ["At Sn the calculation gives a contact hyperfine field of −7.5 T, counted as positive along the crystal's net spin moment.", "By Löwdin's projections, Sn's valence shell holds 1.43 s and 3.62 p electrons, of which the p orbital along the axis of Vzz holds 1.20 electrons, and the two across it 1.21 each on average. These counts move charge from anions to cations, so they compare only between sites with like neighbours, and to about 0.03 electron. In our tests an imbalance of under 0.2 electron followed the gradient poorly. In a few test crystals an s electron was worth about +3.6 mm/s of shift, and a p electron −0.4.", "The remaining notes are on the crystal's structure and ground state.", "DFT often gives a metal weak moments that the real one lacks, so this one's may not be real."]}, "run_times": {"this_property": ["r²SCAN single point with electric field gradients, 2 runs (16 atoms, spin-polarised): 27 s (245 k-points) and 59 s (600 k-points) on 16 vCPUs (AMD EPYC).", "r²SCAN single point (16 atoms, 245 k-points, spin-polarised): 39 s on 16 vCPUs (AMD EPYC).", "Together these used 33 vCPU-minutes."]}}